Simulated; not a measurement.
{"formula": "MgCd3O4", "space_group": "P-43m", "property": "quasiparticle band gap", "method": {"name": "G₀W₀ from r²SCAN with the DFT code's correction for the incomplete basis, without phonons or spin–orbit coupling, but for the values that name the coupling", "program": "The DFT code, with the basis correction from", "known_error": "In our tests on 12 compounds of Cd, G₀W₀ from r²SCAN with the basis correction and the self-energy's diagonal alone missed 12 measured band gaps by 0.1 eV on average (by 4% in the median) and by 0.3 at worst, and was too wide in 5 and too narrow in 7. Spin–orbit coupling was included in those tests. No compound in those tests contains O, or has a measured gap over 2.58 eV, so the error may be larger here."}, "notes": ["For the gap with spin–orbit coupling, each band edge is moved as the coupling moves it in r²SCAN.", "Excitons absorb light below this gap: by some tens of meV in a covalent semiconductor, by up to several tenths of an eV in an oxide, and by 1 to 4 eV where molecular ions or separate groups, such as NO₂⁻ or VO₄³⁻, hold them."], "caution": "Some of these results are doubtful; see the notes after them.", "structure": {"cell": {"a": 4.938}, "sites": [["Mg", "1a", 0, 0, 0], ["Cd", "3c", 0, 0.5, 0.5], ["O", "4e", 0.2315, 0.2315, 0.2315]], "relaxed_in": "r²SCAN", "starting_structure": "a calculated one from the Alexandria database"}, "values": {"band_gap_eV": 2.08, "gap_type": "direct, or nearly so", "valence_top_at": "Γ", "conduction_bottom_at": "Γ", "least_direct_gap_eV": 2.08, "numerical_error_eV": 0.25, "quasiparticle_weight_at_valence_top": 0.71, "quasiparticle_weight_at_conduction_bottom": 0.8, "gap_between_the_same_states_in_r²SCAN_eV": 0.88, "gap_between_the_same_states_with_bare_exchange_eV": 8.6, "band_gap_with_spin_orbit_eV": 2.06, "least_direct_gap_with_spin_orbit_eV": 2.06}, "ground_state": {"method": "r²SCAN", "program": "dft", "energy_above_hull_meV_per_atom": 110, "band_gap_eV": 0.86, "magnetic_order": "none"}, "notes_on_the_results": {"notes": ["Other k-points, in another valley or along a flat band, lie so near an edge in energy that whether the gap is direct is too close to tell. Taken at face value, the valence band is 0.02 eV lower at M than at Γ.", "In r²SCAN the valence-band top is at M, where G₀W₀'s band is too near its own top to tell which is higher.", "On 256 k-points, with the screening and the empty bands cut off at 100 eV, G₀W₀'s gap is an unconverged 1.43 eV between the final edge states. Extrapolating the mesh, from 128 and 256 points, changes that by +0.03 eV. The DFT code's own correction for the incomplete basis, taken from two further runs on that finer mesh, one without it and one with it and with the program's own choice of bands and screening cutoff, changes it by +0.62 eV. The numerical error is about ±0.25 eV, mostly from the basis. The basis's share of that error isn't measured for this crystal, but is taken as 40% of the correction, and at least 0.25 eV.", "G₀W₀ more than doubles r²SCAN's gap, so it depends more than usual on that start. In our tests on 14 such crystals (with an extrapolated basis), a start from HSE06 gave 0.1 to 1.3 eV more, with a median of 0.45.", "The compact d levels of Cd converge very slowly with the basis in GW, so where they form a band edge, the gap rests on the DFT code's correction for that basis, and may be off by a few tenths of an eV. Its accuracy isn't established for Cd, where the error may be larger.", "Spin–orbit coupling changes r²SCAN's gap by under 0.02 eV.", "As is usual, this G₀W₀ takes only the self-energy's diagonal, and linearises the quasiparticle equation. The weights Z are from the runs without the basis correction.", "The DFT code gives the quasiparticle levels and their correction for the basis, and our own scripts extrapolate them in k-points and interpolate them onto a denser mesh of k-points.", "The remaining notes are on the crystal's structure and ground state.", "Another structure of this formula, one built by analogy with a form of CaCd₃O₄, in space group Cmmm, lies 49 meV per atom below the crystal."]}, "run_times": {"this_property": ["G₀W₀@r²SCAN quasiparticle energies with their ground state, 2 runs (8 atoms, 320 bands, 100 eV screening cutoff): 19 s (4×4×4 k-mesh) and 36 s (128 k-points) on 4 vCPUs (AMD EPYC).", "G₀W₀@r²SCAN quasiparticle energies with their ground state (8 atoms, 256 k-points, 320 bands, 100 eV screening cutoff): 71 s on 16 vCPUs (AMD EPYC).", "r²SCAN single point with band energies, 2 runs (8 atoms, 256 k-points): 4 s (bands at 10 k-points) and 4 s (bands at 9 k-points) on 4 vCPUs (AMD EPYC 9R45).", "G₀W₀@r²SCAN quasiparticle energies without the basis correction, with their ground state (8 atoms, 256 k-points, 320 bands, 100 eV screening cutoff): 1.9 min on 4 vCPUs (Intel Xeon).", "G₀W₀@r²SCAN quasiparticle energies with the basis correction, with their ground state (8 atoms, 256 k-points, 220 bands, 100 eV screening cutoff): 1.9 min on 4 vCPUs (Intel Xeon).", "r²SCAN+SOC single point with band energies (8 atoms, 128 k-points, with a search for the band edges over many further k-points): 8 s on 16 vCPUs (Intel Xeon).", "r²SCAN single point with band energies (8 atoms, 256 k-points, bands at 1 k-point): 7 s on 4 vCPUs (Intel Xeon).", "Together these used 41 vCPU-minutes."]}}